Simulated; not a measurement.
{"formula": "K2NaScF6", "space_group": "Fm-3m", "property": "elastic stiffness", "method": {"name": "r²SCAN, from the stresses under strains of about 1% with the atoms relaxed, at 0 K", "program": "dft", "known_error": "In our tests of r²SCAN on semiconductors and insulators without moments, the bulk modulus was typically 6% from the measured one (167 crystals), and the shear modulus 4%, mostly too high (57)."}, "notes": ["The constants are the independent ones, in Voigt's notation.", "The first three moduli are a polycrystal's, as Hill's means of Reuss's and Voigt's bounds, and they give the sound speeds and the Debye temperature. The hydrostatic bulk modulus is a single crystal's, in the limit of zero pressure. The minimum conductivity is Cahill's estimate of what vibrations alone would carry in the same solid fully disordered, at high temperature, and isn't the crystal's.", "An elastically stable crystal can still have unstable vibrations.", "The remaining notes are on the crystal's structure and ground state.", "The gap of a halide in r²SCAN is typically 25 to 35% too narrow, by our tests."], "values": {"bulk_modulus_GPa": 47.6, "shear_modulus_GPa": 27.9, "young_modulus_GPa": 70.0, "poisson_ratio": 0.26, "elastically_stable": true, "elastic_constants_GPa": {"C11": 101, "C12": 21.2, "C44": 21.9}, "density_g_per_cm3": 2.88, "hydrostatic_bulk_modulus_GPa": 47.6, "bulk_modulus_bounds_GPa": [47.6, 47.6], "shear_modulus_bounds_GPa": [26.7, 29.0], "universal_anisotropy_index": 0.43, "bulk_over_shear_modulus": 1.71, "young_moduli_along_x_y_z_GPa": [93.2, 93.2, 93.2], "linear_compressibilities_along_x_y_z_per_TPa": [6.99, 6.99, 6.99], "longitudinal_sound_speed_km_per_s": 5.43, "transverse_sound_speed_km_per_s": 3.11, "mean_sound_speed_km_per_s": 3.46, "debye_temperature_K": 417, "minimum_lattice_thermal_conductivity_W_per_m_K": 1.1}, "structure": {"cell": {"a": 8.436}, "sites": [["K", "8c", 0.25, 0.25, 0.25], ["Na", "4a", 0, 0, 0], ["Sc", "4b", 0.5, 0.5, 0.5], ["F", "24e", 0.2622, 0, 0]], "relaxed_in": "r²SCAN", "starting_structure": "a measured one from the Crystallography Open Database"}, "ground_state": {"method": "r²SCAN", "program": "dft", "energy_above_hull_meV_per_atom": 0, "magnetic_order": "none"}, "run_times": {"this_property": ["r²SCAN relaxation in a fixed cell for the elastic constants, 2 runs (10 atoms, 5×5×5 k-mesh, 4 steps): 14 to 16 s each on 4 vCPUs (AMD EPYC)."]}}